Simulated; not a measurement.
{"series": "Core levels after adsorption of CF3COOH on metals with adsorbed O", "what_changes": "the metal, with its usual cover of O", "about": "These values are gathered from the members' own records, and the series may have further members that aren't given here. A pair of members is compared in the methods that have both. The methods disagree on it if two put it in opposite orders, each by more than any stated margin, and it's otherwise too close to tell if one is within that margin. Signs are counted likewise. A percentage is null where the mean size is within the margin. Agreement between methods doesn't show that they're right.", "quantities": [{"quantity": "O 1s binding energy from the Fermi level, in eV", "methods_and_checks": ["Plane-wave PAW DFT in VASP 6.6.1, as the difference of total energies with and without a core hole, corrected on a surface for the hole's periodic images. Each functional takes the same structure, which r²SCAN+rVV10 in our DFT code relaxed, mostly from a learned potential's proposal. Each element's binding energies are tied to one measured line, so the functionals' agreement on their size shows little, and it's their changes between members that test them. The runs have a frozen core, and on our test molecules r²SCAN's 2p shifts of Al, Si, P and S were on average 6 to 7% larger than all-electron PySCF's, by up to 0.6 eV, and some metals' were off by as large a share or more. A small shift whose initial- and final-state parts nearly cancel can be off by a larger one. A member with unlike atoms of an element gives the sort that its note names. Unless the quantity names an element, that atom can be of another element from one member to the next, as the one that binds comes first. Outside metals each face has its own zero, its vacuum level, so a change of binding energy between faces includes that of their potentials, and spectra wouldn't show it as it stands. Members can differ in their site and coverage, and their own records have the known errors."], "members": [{"member": "Mo(110), with half a layer of O in threefold hollows (2×1)", "note": "1s of O in CF3COOH, bonded to C, and to 2 Mo of the surface; its sort is unchecked against measurements", "r²SCAN": 532.93, "RPBE": 532.78, "PBEsol": 532.95}, {"member": "Ru(0001), with a quarter layer of O in hcp hollows (2×2)", "note": "1s of O in CF3COOH, bonded to C, and to Ru of the surface; its sort is unchecked against measurements", "r²SCAN": 532.34, "RPBE": 532.2, "PBEsol": 532.33}, {"member": "Ir(111), with a quarter layer of O in fcc hollows (2×2)", "note": "1s of O in CF3COOH, bonded to C, and to Ir of the surface; its sort is unchecked against measurements", "r²SCAN": 530.32, "RPBE": 530.38, "PBEsol": 530.54}], "agreement": {"margin": 0.1, "all methods": {"on_each_member's_sign": {"agree": 3, "disagree": 0}, "on_each_pair's_order": {"agree": 3, "disagree": 0}}, "RPBE against r²SCAN": {"on_each_member's_sign": {"agree": 3, "disagree": 0}, "on_each_pair's_order": {"agree": 3, "disagree": 0}, "mean_difference": -0.0767, "mean_absolute_difference_as_percent_of_the_mean_size": 0.0, "mean_absolute_difference_in_changes_between_members_as_percent_of_their_mean_size": 8.0}, "PBEsol against r²SCAN": {"on_each_member's_sign": {"agree": 3, "disagree": 0}, "on_each_pair's_order": {"agree": 3, "disagree": 0}, "mean_difference": 0.0767, "mean_absolute_difference_as_percent_of_the_mean_size": 0.0, "mean_absolute_difference_in_changes_between_members_as_percent_of_their_mean_size": 8.8}}}, {"quantity": "shift from free CF3COOH's O bonded to C, in eV", "methods_and_checks": ["Plane-wave PAW DFT in VASP 6.6.1, as the difference of total energies with and without a core hole, corrected on a surface for the hole's periodic images. Each functional takes the same structure, which r²SCAN+rVV10 in our DFT code relaxed, mostly from a learned potential's proposal. Each element's binding energies are tied to one measured line, so the functionals' agreement on their size shows little, and it's their changes between members that test them. The runs have a frozen core, and on our test molecules r²SCAN's 2p shifts of Al, Si, P and S were on average 6 to 7% larger than all-electron PySCF's, by up to 0.6 eV, and some metals' were off by as large a share or more. A small shift whose initial- and final-state parts nearly cancel can be off by a larger one. A member with unlike atoms of an element gives the sort that its note names. Unless the quantity names an element, that atom can be of another element from one member to the next, as the one that binds comes first. Outside metals each face has its own zero, its vacuum level, so a change of binding energy between faces includes that of their potentials, and spectra wouldn't show it as it stands. Members can differ in their site and coverage, and their own records have the known errors."], "members": [{"member": "Mo(110), with half a layer of O in threefold hollows (2×1)", "note": "1s of O in CF3COOH, bonded to C, and to 2 Mo of the surface; counted from free CF3COOH's O bonded to C; its sort is unchecked against measurements", "r²SCAN": -1.44, "RPBE": -1.6, "PBEsol": -1.38}, {"member": "Ru(0001), with a quarter layer of O in hcp hollows (2×2)", "note": "1s of O in CF3COOH, bonded to C, and to Ru of the surface; counted from free CF3COOH's O bonded to C; its sort is unchecked against measurements", "r²SCAN": -1.91, "RPBE": -2.06, "PBEsol": -1.85}, {"member": "Ir(111), with a quarter layer of O in fcc hollows (2×2)", "note": "1s of O in CF3COOH, bonded to C, and to Ir of the surface; counted from free CF3COOH's O bonded to C; its sort is unchecked against measurements", "PBEsol": -3.2}]}, {"quantity": "F 1s binding energy from the Fermi level, in eV", "methods_and_checks": ["Plane-wave PAW DFT in VASP 6.6.1, as the difference of total energies with and without a core hole, corrected on a surface for the hole's periodic images. Each functional takes the same structure, which r²SCAN+rVV10 in our DFT code relaxed, mostly from a learned potential's proposal. Each element's binding energies are tied to one measured line, so the functionals' agreement on their size shows little, and it's their changes between members that test them. The runs have a frozen core, and on our test molecules r²SCAN's 2p shifts of Al, Si, P and S were on average 6 to 7% larger than all-electron PySCF's, by up to 0.6 eV, and some metals' were off by as large a share or more. A small shift whose initial- and final-state parts nearly cancel can be off by a larger one. A member with unlike atoms of an element gives the sort that its note names. Unless the quantity names an element, that atom can be of another element from one member to the next, as the one that binds comes first. Outside metals each face has its own zero, its vacuum level, so a change of binding energy between faces includes that of their potentials, and spectra wouldn't show it as it stands. Members can differ in their site and coverage, and their own records have the known errors."], "members": [{"member": "Mo(110), with half a layer of O in threefold hollows (2×1)", "note": "1s of F in CF3COOH, bonded to C; its sort is unchecked against measurements", "r²SCAN": 688.27, "RPBE": 688.16, "PBEsol": 688.15}, {"member": "Ru(0001), with a quarter layer of O in hcp hollows (2×2)", "note": "1s of F in CF3COOH, bonded to C; its own record has a doubt; its sort is unchecked against measurements", "r²SCAN": 688.06, "RPBE": 687.96, "PBEsol": 687.92}, {"member": "Ir(111), with a quarter layer of O in fcc hollows (2×2)", "note": "1s of F in CF3COOH, bonded to C; its sort is unchecked against measurements", "r²SCAN": 687.01, "RPBE": 687.07, "PBEsol": 687.07}], "agreement": {"margin": 0.1, "all methods": {"on_each_member's_sign": {"agree": 3, "disagree": 0}, "on_each_pair's_order": {"agree": 3, "disagree": 0}}, "RPBE against r²SCAN": {"on_each_member's_sign": {"agree": 3, "disagree": 0}, "on_each_pair's_order": {"agree": 3, "disagree": 0}, "mean_difference": -0.05, "mean_absolute_difference_as_percent_of_the_mean_size": 0.0, "mean_absolute_difference_in_changes_between_members_as_percent_of_their_mean_size": 13.5}, "PBEsol against r²SCAN": {"on_each_member's_sign": {"agree": 3, "disagree": 0}, "on_each_pair's_order": {"agree": 3, "disagree": 0}, "mean_difference": -0.0667, "mean_absolute_difference_as_percent_of_the_mean_size": 0.0, "mean_absolute_difference_in_changes_between_members_as_percent_of_their_mean_size": 15.9}}}, {"quantity": "shift from free CF3COOH's F bonded to C, in eV", "methods_and_checks": ["Plane-wave PAW DFT in VASP 6.6.1, as the difference of total energies with and without a core hole, corrected on a surface for the hole's periodic images. Each functional takes the same structure, which r²SCAN+rVV10 in our DFT code relaxed, mostly from a learned potential's proposal. Each element's binding energies are tied to one measured line, so the functionals' agreement on their size shows little, and it's their changes between members that test them. The runs have a frozen core, and on our test molecules r²SCAN's 2p shifts of Al, Si, P and S were on average 6 to 7% larger than all-electron PySCF's, by up to 0.6 eV, and some metals' were off by as large a share or more. A small shift whose initial- and final-state parts nearly cancel can be off by a larger one. A member with unlike atoms of an element gives the sort that its note names. Unless the quantity names an element, that atom can be of another element from one member to the next, as the one that binds comes first. Outside metals each face has its own zero, its vacuum level, so a change of binding energy between faces includes that of their potentials, and spectra wouldn't show it as it stands. Members can differ in their site and coverage, and their own records have the known errors."], "members": [{"member": "Mo(110), with half a layer of O in threefold hollows (2×1)", "note": "1s of F in CF3COOH, bonded to C; counted from free CF3COOH's F bonded to C; its sort is unchecked against measurements", "r²SCAN": -1.21, "RPBE": -1.29, "PBEsol": -1.23}, {"member": "Ru(0001), with a quarter layer of O in hcp hollows (2×2)", "note": "1s of F in CF3COOH, bonded to C; counted from free CF3COOH's F bonded to C; its own record has a doubt; its sort is unchecked against measurements", "r²SCAN": -1.3, "RPBE": -1.38, "PBEsol": -1.31}, {"member": "Ir(111), with a quarter layer of O in fcc hollows (2×2)", "note": "1s of F in CF3COOH, bonded to C; counted from free CF3COOH's F bonded to C; its sort is unchecked against measurements", "r²SCAN": -1.85, "RPBE": -1.82, "PBEsol": -1.73}], "agreement": {"margin": 0.1, "all methods": {"on_each_member's_sign": {"agree": 3, "disagree": 0}, "on_each_pair's_order": {"agree": 2, "disagree": 0, "too_close_to_tell": 1}}, "RPBE against r²SCAN": {"on_each_member's_sign": {"agree": 3, "disagree": 0}, "on_each_pair's_order": {"agree": 2, "disagree": 0, "too_close_to_tell": 1}, "mean_difference": -0.0433, "mean_absolute_difference_as_percent_of_the_mean_size": 4.4, "mean_absolute_difference_in_changes_between_members_as_percent_of_their_mean_size": 17.2}, "PBEsol against r²SCAN": {"on_each_member's_sign": {"agree": 3, "disagree": 0}, "on_each_pair's_order": {"agree": 2, "disagree": 0, "too_close_to_tell": 1}, "mean_difference": 0.03, "mean_absolute_difference_as_percent_of_the_mean_size": 3.4, "mean_absolute_difference_in_changes_between_members_as_percent_of_their_mean_size": 21.9}}}, {"quantity": "C 1s binding energy from the Fermi level, in eV", "methods_and_checks": ["Plane-wave PAW DFT in VASP 6.6.1, as the difference of total energies with and without a core hole, corrected on a surface for the hole's periodic images. Each functional takes the same structure, which r²SCAN+rVV10 in our DFT code relaxed, mostly from a learned potential's proposal. Each element's binding energies are tied to one measured line, so the functionals' agreement on their size shows little, and it's their changes between members that test them. The runs have a frozen core, and on our test molecules r²SCAN's 2p shifts of Al, Si, P and S were on average 6 to 7% larger than all-electron PySCF's, by up to 0.6 eV, and some metals' were off by as large a share or more. A small shift whose initial- and final-state parts nearly cancel can be off by a larger one. A member with unlike atoms of an element gives the sort that its note names. Unless the quantity names an element, that atom can be of another element from one member to the next, as the one that binds comes first. Outside metals each face has its own zero, its vacuum level, so a change of binding energy between faces includes that of their potentials, and spectra wouldn't show it as it stands. Members can differ in their site and coverage, and their own records have the known errors."], "members": [{"member": "Mo(110), with half a layer of O in threefold hollows (2×1)", "note": "1s of C in CF3COOH, bonded to 2 O and C; its sort is unchecked against measurements", "r²SCAN": 287.58, "RPBE": 287.36, "PBEsol": 287.51}, {"member": "Ru(0001), with a quarter layer of O in hcp hollows (2×2)", "note": "1s of C in CF3COOH, bonded to 2 O and C; its sort is unchecked against measurements", "r²SCAN": 287.68, "RPBE": 287.44, "PBEsol": 287.56}, {"member": "Ir(111), with a quarter layer of O in fcc hollows (2×2)", "note": "1s of C in CF3COOH, bonded to 2 O and C, and to O of the surface; its sort is unchecked against measurements", "r²SCAN": 287.8, "RPBE": 287.68, "PBEsol": 287.76}], "agreement": {"margin": 0.1, "all methods": {"on_each_member's_sign": {"agree": 3, "disagree": 0}, "on_each_pair's_order": {"agree": 2, "disagree": 0, "too_close_to_tell": 1}}, "RPBE against r²SCAN": {"on_each_member's_sign": {"agree": 3, "disagree": 0}, "on_each_pair's_order": {"agree": 2, "disagree": 0, "too_close_to_tell": 1}, "mean_difference": -0.193, "mean_absolute_difference_as_percent_of_the_mean_size": 0.1, "mean_absolute_difference_in_changes_between_members_as_percent_of_their_mean_size": 54.5}, "PBEsol against r²SCAN": {"on_each_member's_sign": {"agree": 3, "disagree": 0}, "on_each_pair's_order": {"agree": 2, "disagree": 0, "too_close_to_tell": 1}, "mean_difference": -0.0767, "mean_absolute_difference_as_percent_of_the_mean_size": 0.0, "mean_absolute_difference_in_changes_between_members_as_percent_of_their_mean_size": 36.4}}}, {"quantity": "shift from free CF3COOH's C bonded to 2 O and C, in eV", "methods_and_checks": ["Plane-wave PAW DFT in VASP 6.6.1, as the difference of total energies with and without a core hole, corrected on a surface for the hole's periodic images. Each functional takes the same structure, which r²SCAN+rVV10 in our DFT code relaxed, mostly from a learned potential's proposal. Each element's binding energies are tied to one measured line, so the functionals' agreement on their size shows little, and it's their changes between members that test them. The runs have a frozen core, and on our test molecules r²SCAN's 2p shifts of Al, Si, P and S were on average 6 to 7% larger than all-electron PySCF's, by up to 0.6 eV, and some metals' were off by as large a share or more. A small shift whose initial- and final-state parts nearly cancel can be off by a larger one. A member with unlike atoms of an element gives the sort that its note names. Unless the quantity names an element, that atom can be of another element from one member to the next, as the one that binds comes first. Outside metals each face has its own zero, its vacuum level, so a change of binding energy between faces includes that of their potentials, and spectra wouldn't show it as it stands. Members can differ in their site and coverage, and their own records have the known errors."], "members": [{"member": "Mo(110), with half a layer of O in threefold hollows (2×1)", "note": "1s of C in CF3COOH, bonded to 2 O and C; counted from free CF3COOH's C bonded to 2 O and C; its sort is unchecked against measurements", "r²SCAN": -3.72, "RPBE": -3.75, "PBEsol": -3.58}, {"member": "Ru(0001), with a quarter layer of O in hcp hollows (2×2)", "note": "1s of C in CF3COOH, bonded to 2 O and C; counted from free CF3COOH's C bonded to 2 O and C; its sort is unchecked against measurements", "r²SCAN": -3.51, "RPBE": -3.55, "PBEsol": -3.38}, {"member": "Ir(111), with a quarter layer of O in fcc hollows (2×2)", "note": "1s of C in CF3COOH, bonded to 2 O and C, and to O of the surface; counted from free CF3COOH's C bonded to 2 O and C; its sort is unchecked against measurements", "r²SCAN": -2.89, "RPBE": -2.87, "PBEsol": -2.75}], "agreement": {"margin": 0.1, "all methods": {"on_each_member's_sign": {"agree": 3, "disagree": 0}, "on_each_pair's_order": {"agree": 3, "disagree": 0}}, "RPBE against r²SCAN": {"on_each_member's_sign": {"agree": 3, "disagree": 0}, "on_each_pair's_order": {"agree": 3, "disagree": 0}, "mean_difference": -0.0167, "mean_absolute_difference_as_percent_of_the_mean_size": 0.9, "mean_absolute_difference_in_changes_between_members_as_percent_of_their_mean_size": 7.2}, "PBEsol against r²SCAN": {"on_each_member's_sign": {"agree": 3, "disagree": 0}, "on_each_pair's_order": {"agree": 3, "disagree": 0}, "mean_difference": 0.137, "mean_absolute_difference_as_percent_of_the_mean_size": 4.1, "mean_absolute_difference_in_changes_between_members_as_percent_of_their_mean_size": 1.2}}}, {"quantity": "shift from free CF3COOH's O bonded to H and C, in eV", "methods_and_checks": ["Plane-wave PAW DFT in VASP 6.6.1, as the difference of total energies with and without a core hole, corrected on a surface for the hole's periodic images. Each functional takes the same structure, which r²SCAN+rVV10 in our DFT code relaxed, mostly from a learned potential's proposal. Each element's binding energies are tied to one measured line, so the functionals' agreement on their size shows little, and it's their changes between members that test them. The runs have a frozen core, and on our test molecules r²SCAN's 2p shifts of Al, Si, P and S were on average 6 to 7% larger than all-electron PySCF's, by up to 0.6 eV, and some metals' were off by as large a share or more. A small shift whose initial- and final-state parts nearly cancel can be off by a larger one. A member with unlike atoms of an element gives the sort that its note names. Unless the quantity names an element, that atom can be of another element from one member to the next, as the one that binds comes first. Outside metals each face has its own zero, its vacuum level, so a change of binding energy between faces includes that of their potentials, and spectra wouldn't show it as it stands. Members can differ in their site and coverage, and their own records have the known errors."], "members": [{"member": "Mo(110), with half a layer of O in threefold hollows (2×1)", "note": "1s of O in CF3COOH, bonded to H and C; counted from free CF3COOH's O bonded to H and C; its sort is unchecked against measurements", "r²SCAN": -3.11, "RPBE": -3.21, "PBEsol": -3.07}, {"member": "Ru(0001), with a quarter layer of O in hcp hollows (2×2)", "note": "1s of O in CF3COOH, bonded to H and C; counted from free CF3COOH's O bonded to H and C; its sort is unchecked against measurements", "r²SCAN": -2.88, "RPBE": -2.98, "PBEsol": -2.84}, {"member": "Ir(111), with a quarter layer of O in fcc hollows (2×2)", "note": "1s of O in CF3COOH, bonded to H and C, and to Ir of the surface; counted from free CF3COOH's O bonded to H and C; its sort is unchecked against measurements", "r²SCAN": -4.22, "RPBE": -4.23, "PBEsol": -4.03}], "agreement": {"margin": 0.1, "all methods": {"on_each_member's_sign": {"agree": 3, "disagree": 0}, "on_each_pair's_order": {"agree": 3, "disagree": 0}}, "RPBE against r²SCAN": {"on_each_member's_sign": {"agree": 3, "disagree": 0}, "on_each_pair's_order": {"agree": 3, "disagree": 0}, "mean_difference": -0.07, "mean_absolute_difference_as_percent_of_the_mean_size": 2.1, "mean_absolute_difference_in_changes_between_members_as_percent_of_their_mean_size": 6.7}, "PBEsol against r²SCAN": {"on_each_member's_sign": {"agree": 3, "disagree": 0}, "on_each_pair's_order": {"agree": 3, "disagree": 0}, "mean_difference": 0.09, "mean_absolute_difference_as_percent_of_the_mean_size": 2.6, "mean_absolute_difference_in_changes_between_members_as_percent_of_their_mean_size": 11.2}}}, {"quantity": "shift from free CF3COOH's C bonded to 3 F and C, in eV", "methods_and_checks": ["Plane-wave PAW DFT in VASP 6.6.1, as the difference of total energies with and without a core hole, corrected on a surface for the hole's periodic images. Each functional takes the same structure, which r²SCAN+rVV10 in our DFT code relaxed, mostly from a learned potential's proposal. Each element's binding energies are tied to one measured line, so the functionals' agreement on their size shows little, and it's their changes between members that test them. The runs have a frozen core, and on our test molecules r²SCAN's 2p shifts of Al, Si, P and S were on average 6 to 7% larger than all-electron PySCF's, by up to 0.6 eV, and some metals' were off by as large a share or more. A small shift whose initial- and final-state parts nearly cancel can be off by a larger one. A member with unlike atoms of an element gives the sort that its note names. Unless the quantity names an element, that atom can be of another element from one member to the next, as the one that binds comes first. Outside metals each face has its own zero, its vacuum level, so a change of binding energy between faces includes that of their potentials, and spectra wouldn't show it as it stands. Members can differ in their site and coverage, and their own records have the known errors."], "members": [{"member": "Mo(110), with half a layer of O in threefold hollows (2×1)", "note": "1s of C in CF3COOH, bonded to 3 F and C; counted from free CF3COOH's C bonded to 3 F and C; its sort is unchecked against measurements", "r²SCAN": -1.67, "RPBE": -1.78, "PBEsol": -1.7}, {"member": "Ru(0001), with a quarter layer of O in hcp hollows (2×2)", "note": "1s of C in CF3COOH, bonded to 3 F and C; counted from free CF3COOH's C bonded to 3 F and C; its sort is unchecked against measurements", "r²SCAN": -1.74, "RPBE": -1.83, "PBEsol": -1.74}, {"member": "Ir(111), with a quarter layer of O in fcc hollows (2×2)", "note": "1s of C in CF3COOH, bonded to 3 F and C; counted from free CF3COOH's C bonded to 3 F and C; its sort is unchecked against measurements", "r²SCAN": -2.36, "RPBE": -2.32, "PBEsol": -2.21}], "agreement": {"margin": 0.1, "all methods": {"on_each_member's_sign": {"agree": 3, "disagree": 0}, "on_each_pair's_order": {"agree": 2, "disagree": 0, "too_close_to_tell": 1}}, "RPBE against r²SCAN": {"on_each_member's_sign": {"agree": 3, "disagree": 0}, "on_each_pair's_order": {"agree": 2, "disagree": 0, "too_close_to_tell": 1}, "mean_difference": -0.0533, "mean_absolute_difference_as_percent_of_the_mean_size": 4.2, "mean_absolute_difference_in_changes_between_members_as_percent_of_their_mean_size": 21.7}, "PBEsol against r²SCAN": {"on_each_member's_sign": {"agree": 3, "disagree": 0}, "on_each_pair's_order": {"agree": 2, "disagree": 0, "too_close_to_tell": 1}, "mean_difference": 0.04, "mean_absolute_difference_as_percent_of_the_mean_size": 3.1, "mean_absolute_difference_in_changes_between_members_as_percent_of_their_mean_size": 26.1}}}, {"quantity": "shift from the substrate's own line, of a surface atom that the species has changed, in eV", "methods_and_checks": ["Plane-wave PAW DFT in VASP 6.6.1, as the difference of total energies with and without a core hole, corrected on a surface for the hole's periodic images. Each functional takes the same structure, which r²SCAN+rVV10 in our DFT code relaxed, mostly from a learned potential's proposal. Each element's binding energies are tied to one measured line, so the functionals' agreement on their size shows little, and it's their changes between members that test them. The runs have a frozen core, and on our test molecules r²SCAN's 2p shifts of Al, Si, P and S were on average 6 to 7% larger than all-electron PySCF's, by up to 0.6 eV, and some metals' were off by as large a share or more. A small shift whose initial- and final-state parts nearly cancel can be off by a larger one. A member with unlike atoms of an element gives the sort that its note names. Unless the quantity names an element, that atom can be of another element from one member to the next, as the one that binds comes first. Outside metals each face has its own zero, its vacuum level, so a change of binding energy between faces includes that of their potentials, and spectra wouldn't show it as it stands. Members can differ in their site and coverage, and their own records have the known errors."], "members": [{"member": "Mo(110), with half a layer of O in threefold hollows (2×1)", "note": "3d5/2 of surface Mo bonded to 2 O and 10 Mo, and to O of the species; its sort is unchecked against measurements", "r²SCAN": 0.49, "RPBE": 0.45, "PBEsol": 0.45}, {"member": "Ru(0001), with a quarter layer of O in hcp hollows (2×2)", "note": "3d5/2 of surface Ru bonded to 9 Ru, and to O of the species; its sort is unchecked against measurements", "r²SCAN": -0.27, "RPBE": -0.25, "PBEsol": -0.21}, {"member": "Ir(111), with a quarter layer of O in fcc hollows (2×2)", "note": "4f7/2 of surface Ir bonded to 9 Ir, and to O of the species; its sort is unchecked against measurements", "r²SCAN": -0.12, "RPBE": -0.11, "PBEsol": -0.1}], "agreement": {"margin": 0.1, "all methods": {"on_each_member's_sign": {"agree": 2, "disagree": 0, "too_close_to_tell": 1}, "on_each_pair's_order": {"agree": 3, "disagree": 0}}, "RPBE against r²SCAN": {"on_each_member's_sign": {"agree": 3, "disagree": 0}, "on_each_pair's_order": {"agree": 3, "disagree": 0}, "mean_difference": -0.00333, "mean_absolute_difference_as_percent_of_the_mean_size": 8.0, "mean_absolute_difference_in_changes_between_members_as_percent_of_their_mean_size": 7.9}, "PBEsol against r²SCAN": {"on_each_member's_sign": {"agree": 2, "disagree": 0, "too_close_to_tell": 1}, "on_each_pair's_order": {"agree": 3, "disagree": 0}, "mean_difference": 0.0133, "mean_absolute_difference_as_percent_of_the_mean_size": 13.6, "mean_absolute_difference_in_changes_between_members_as_percent_of_their_mean_size": 13.2}}}]}